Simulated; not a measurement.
{"formula": "BaAgAs", "space_group": "P6_3/mmc", "property": "vacancy", "of": {"defect": "Ag vacancy", "charge": 0}, "method": {"name": "r²SCAN+rVV10 supercell, relaxed in a fixed cell", "program": "dft", "known_error": "In 25 pure metals the vacancy's energy was 0.3 eV from the measured one on average and up to 1.1 eV off, and five vacancies other than O's in compounds with a gap were 0.2 to 1.1 eV too low; no alloy or metallic compound was checked, and of magnetic compounds only two oxides, whose O vacancies were 0.3 and 0.9 eV too high."}, "notes": ["It is in a supercell of 60 atoms that repeats every 12.0 Å.", "In the compound the chemical potential of Ag is at most its element's, and wherever it is lower, the vacancy costs less by as much.", "This functional tends to spread holes that may really be localised, with a distortion and a deep level, and no starting structure was made to localise a single one.", "Only the neutral defect was calculated, though in a crystal with a gap a charged one may cost less."], "caution": "Some of these results are doubtful; see the notes after them.", "values": {"formation_energy_with_its_atom_put_in_its_element_eV": 0.19, "the_same_with_no_atom_moved_eV": 0.39, "element_as": "fcc Ag (space group Fm-3m)", "change_of_net_moment_muB": null}, "structure": {"cell": {"a": 4.607, "c": 8.91}, "sites": [["Ba", "2a", 0, 0, 0], ["Ag", "2c", "1/3", "2/3", 0.25], ["As", "2d", "1/3", "2/3", 0.75]], "relaxed_in": "r²SCAN+rVV10", "starting_structure": "a measured one from the Crystallography Open Database"}, "ground_state": {"method": "r²SCAN+rVV10", "program": "dft", "energy_above_hull_meV_per_atom": 0, "magnetic_order": "none"}, "notes_on_the_results": {"notes": ["Relaxing moves the nearest atoms: 3 As by 0.05 Å outwards.", "It has no moment in this cell, where both spins share an odd number of electrons equally, though a lone vacancy would have at least one unpaired. The crystal's gap in r²SCAN+rVV10 is 0.39 eV, and the vacancy leaves 1.0 holes in the valence band or near it. Electrons or holes crowd the band of so small a cell, and an estimate of that, 0.26 eV, has been taken off the energy. Even so, the vacancy's energy can lie 0.5 eV from a lone one's.", "A learned potential (PET-OMat) gave DFT its first guess, and found no other low minimum by pushing the atoms around this vacancy.", "The remaining notes are on the crystal's structure and ground state.", "In r²SCAN+rVV10, a gap as narrow as this crystal's is often half the real one, or less."]}, "run_times": {"this_property": ["The learned potential PET-OMat, relaxations of a supercell with a vacancy (59 atoms, 1 defect position): 36 s on 16 vCPUs (AMD EPYC).", "r²SCAN+rVV10 relaxation in a fixed cell, 2 runs (9 k-points, 4 steps): 38 s (60 atoms) and 41 s (59 atoms) on 16 vCPUs (AMD EPYC).", "r²SCAN+rVV10 single point, 4 runs (59 atoms): from 31 s (9 k-points) to 1.8 min (36 k-points) on 16 vCPUs (AMD EPYC), summing to 4.3 min.", "r²SCAN+rVV10 single point, 2 runs (6 atoms): 8 s (90 k-points) and 16 s (360 k-points) on 4 vCPUs (AMD EPYC).", "Together these used 1.7 vCPU-hours.", "Its runs, timed or not, include those on the perfect crystal, but not any shared ones behind its element's energy."]}}